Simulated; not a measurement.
{"material": "amorphous B₀.₉Al₀.₁O₁.₅ on monolayer MoS₂", "family": "amorphous insulators on monolayer channels", "design": {"channel": "MoS2", "host": "B", "guest": "Al", "share": 0.1, "nitrogen": 0}, "what": "one periodic stack of amorphous B₀.₉Al₀.₁O₁.₅ and monolayer MoS₂, with two interfaces", "formula": "Al6Mo12B52H8O91S24", "method": "A stack is periodic, with one perfect trigonal prismatic sheet of 12 formula units between the two faces of a film of the insulator. The film was melted and quenched alone by the learned potential PET-MAD, with every mass set to 25 u, and four hydrogens on each face, which extra anions balance (two H₂O in an oxide). Restraints kept it within 21 Å, the anions apart, and each hydrogen on an anion near its face. That potential, with D3's dispersion, laid the sheet on the film and set the stack's height. Then r²SCAN+rVV10 relaxed its atoms for up to about eight steps at Γ, and r²SCAN at one other k-point lined up the sheet and the film's middle by the potentials at their atoms. The insulator's edges are medians over 6 cells of the glass alone, which PET-MAD quenched and r²SCAN relaxed. They are from PBE0 with 1/ε∞ of exact exchange, in one snapshot of PET-MAD's zero-point and 300 K vibrations. The sheet is cut from the 2H crystal, as r²SCAN+rVV10 relaxes that. Its edges are the free sheet's in HSE06, each moved as spin–orbit coupling moves r²SCAN's. The code is our DFT code, but for the crystal, the spin–orbit shifts and the glass's ε∞, which are VASP's.", "check_against_measurements": {"summary": "This method failed its check, against 20 barriers for holes by photoemission on MoS₂ and WS₂ of one or more layers. A change of insulator was 1.31 eV off (root mean square), where 0.5 was allowed and predicting no change gives 1.28. The values were 1.0 eV off, and the worst, one each of TiO₂ and ZnO, 2.5 eV. Three changes of channel on silica were 0.95 eV off, against 0.57. Six conduction edges by internal photoemission were from 0.4 eV too low to 1.4 eV too high. These figures are from before hydrogen was tethered to the anions in the melt. The channel's gap, which the barrier for electrons subtracts, is unchecked, as are the density, the permittivity and the bonds.", "properties": {}}, "caveats": ["The barriers rest on the dipoles of the film's faces, which the potential and the assumed amount of hydrogen set, and the standard errors leave that out. The potential feels no long-range field, and nothing keeps a film unpolarised. So a stack's barriers are for the film's middle, between faces whose own can differ by 2 eV. An insulator that is grown on a sheet may meet it quite differently, and its screening of the sheet's gap isn't included.", "A stack has a gap if r²SCAN gives it over 0.3 eV at its one k-point. The others are averaged in, and the mean is unsound if they are the majority.", "By our own rule, a cell is partly crystallised if its cations' strongest Bragg peak is over half a perfect crystal's. Glassy ones have 0.15 to 0.4 of it, and some lie between.", "The hybrid's gaps of these glasses can miss those of real films by about 2 eV either way. Silica's is 9.9 eV against a measured 8.9 (Afanas'ev and Stesmans, 2000).", "The quick quench leaves defects in some films, such as molecules of water, or silicon with under four anions."], "this_stack": {"electron_barrier_ev": 3.062, "hole_barrier_ev": 4.881, "r2scan_gap_at_one_k_point_ev": 2.132}, "mean_of_all_stacks": {"electron_barrier_ev": 3.479, "hole_barrier_ev": 4.465, "percent_with_a_gap": 100.0}, "partly_crystallised": false, "strongest_bragg_peak_of_the_cations": 0.149, "closest_pair_across_without_hydrogen": {"atoms": "S–O", "angstrom": 3.05}, "hydrogens_on_no_anion": 0, "oxygens_with_two_or_more_hydrogens": 2, "quench_ps": 14.1, "structure_from_learned_potential": {"lattice_angstrom": [[11.0, 0.0, 0.0], [-5.5, 9.526, 0.0], [0.0, 0.0, 28.07]], "sites_fractional": [["Mo", 0.1525, 0.6606, 0.0596], ["S", 0.8198, 0.3276, 0.004], ["S", 0.8191, 0.3284, 0.1148], ["Mo", 0.3199, 0.9947, 0.0596], ["S", 0.9866, 0.6607, 0.0038], ["S", 0.9856, 0.6608, 0.1147], ["Mo", 0.1526, 0.161, 0.0593], ["S", 0.8195, 0.8276, 0.0039], ["S", 0.8188, 0.8269, 0.1144], ["Mo", 0.3193, 0.4945, 0.0597], ["S", 0.9862, 0.1616, 0.004], ["S", 0.9861, 0.1617, 0.1145], ["Mo", 0.4863, 0.8278, 0.0595], ["S", 0.1514, 0.4925, 0.0049], ["S", 0.1525, 0.4945, 0.1151], ["Mo", 0.4872, 0.3284, 0.0593], ["S", 0.1532, 0.9945, 0.004], ["S", 0.1525, 0.9945, 0.1146], ["Mo", 0.6528, 0.6609, 0.0591], ["S", 0.3199, 0.3284, 0.0041], ["S", 0.3196, 0.3277, 0.1148], ["Mo", 0.8194, 0.9942, 0.0593], ["S", 0.4856, 0.6608, 0.0043], ["S", 0.487, 0.6617, 0.1148], ["Mo", 0.6536, 0.1617, 0.0593], ["S", 0.3197, 0.8284, 0.0045], ["S", 0.3196, 0.8281, 0.115], ["Mo", 0.8195, 0.4942, 0.0591], ["S", 0.4868, 0.1613, 0.0041], ["S", 0.4871, 0.1618, 0.1147], ["Mo", 0.9859, 0.8271, 0.0592], ["S", 0.6533, 0.4949, 0.0038], ["S", 0.6538, 0.4955, 0.1145], ["Mo", 0.9852, 0.3274, 0.0597], ["S", 0.6529, 0.9946, 0.004], ["S", 0.6529, 0.995, 0.1146], ["O", 0.4353, 0.2647, 0.7948], ["B", 0.5838, 0.3979, 0.5761], ["B", 0.2501, 0.8794, 0.4027], ["B", 0.6138, 0.3156, 0.7165], ["Al", 0.6127, 0.8876, 0.2654], ["B", 0.3617, 0.1228, 0.7957], ["O", 0.5998, 0.482, 0.8243], ["B", 0.4428, 0.3887, 0.2769], ["O", 0.4255, 0.8941, 0.8324], ["B", 0.3904, 0.1691, 0.5507], ["O", 0.3334, 0.3047, 0.3057], ["O", 0.8838, 0.8339, 0.5429], ["B", 0.3488, 0.2431, 0.4308], ["B", 0.0306, 0.0324, 0.6239], ["O", 0.2203, 0.3008, 0.7118], ["B", 0.4409, 0.9242, 0.5207], ["O", 0.1296, 0.8547, 0.3869], ["B", 0.1346, 0.5164, 0.5863], ["O", 0.794, 0.6844, 0.8576], ["O", 0.5152, 0.9294, 0.5596], ["O", 0.0307, 0.8315, 0.2938], ["O", 0.1825, 0.5784, 0.748], ["O", 0.607, 0.0473, 0.6321], ["O", 0.0447, 0.5454, 0.5629], ["Al", 0.8253, 0.1003, 0.5093], ["B", 0.7486, 0.5299, 0.5072], ["B", 0.3289, 0.6407, 0.752], ["O", 0.1514, 0.0955, 0.338], ["O", 0.0724, 0.6525, 0.6673], ["O", 0.8416, 0.952, 0.7763], ["O", 0.4797, 0.0317, 0.4893], ["B", 0.2784, 0.585, 0.3468], ["O", 0.6744, 0.7083, 0.7921], ["O", 0.6626, 0.94, 0.3243], ["O", 0.9662, 0.0706, 0.5179], ["O", 0.7551, 0.1119, 0.5636], ["O", 0.2788, 0.636, 0.917], ["B", 0.3718, 0.5553, 0.5868], ["O", 0.4958, 0.3133, 0.6983], ["O", 0.1478, 0.377, 0.4147], ["B", 0.6125, 0.6203, 0.5676], ["B", 0.2843, 0.4238, 0.4018], ["B", 0.1226, 0.8173, 0.2662], ["O", 0.753, 0.0066, 0.2284], ["O", 0.3703, 0.1142, 0.3139], ["O", 0.3008, 0.1723, 0.5188], ["B", 0.2203, 0.3627, 0.8301], ["O", 0.6735, 0.5327, 0.5525], ["B", 0.2065, 0.2428, 0.6678], ["B", 0.7559, 0.7977, 0.3769], ["O", 0.3497, 0.6792, 0.3119], ["O", 0.567, 0.4135, 0.6224], ["O", 0.154, 0.7712, 0.7768], ["B", 0.2345, 0.9803, 0.6059], ["O", 0.4717, 0.2377, 0.4316], ["O", 0.4443, 0.85, 0.2529], ["O", 0.6189, 0.8908, 0.7995], ["O", 0.2143, 0.7784, 0.286], ["B", 0.0844, 0.8332, 0.7502], ["B", 0.0065, 0.5759, 0.5207], ["O", 0.0722, 0.0824, 0.7462], ["O", 0.4854, 0.8055, 0.6473], ["O", 0.2791, 0.8037, 0.4347], ["O", 0.4752, 0.5594, 0.5577], ["O", 0.5568, 0.5101, 0.2939], ["B", 0.1386, 0.7935, 0.6665], ["O", 0.6373, 0.7376, 0.2512], ["B", 0.0331, 0.5133, 0.6624], ["O", 0.9964, 0.8585, 0.7751], ["O", 0.405, 0.648, 0.7134], ["B", 0.6164, 0.0048, 0.352], ["O", 0.5466, 0.7038, 0.8855], ["O", 0.3916, 0.5668, 0.635], ["O", 0.3771, 0.0477, 0.7579], ["B", 0.8675, 0.0087, 0.2171], ["O", 0.5271, 0.2833, 0.5493], ["O", 0.1438, 0.2866, 0.7918], ["O", 0.1225, 0.9994, 0.6029], ["O", 0.0899, 0.6446, 0.4831], ["B", 0.1439, 0.2249, 0.7505], ["O", 0.9724, 0.0008, 0.2068], ["O", 0.1271, 0.8373, 0.2178], ["O", 0.0758, 0.1498, 0.6505], ["O", 0.6195, 0.0029, 0.4027], ["O", 0.1503, 0.3951, 0.8626], ["B", 0.3323, 0.7704, 0.2813], ["B", 0.2251, 0.6999, 0.8983], ["O", 0.2234, 0.1254, 0.4408], ["B", 0.2264, 0.7504, 0.4789], ["O", 0.8656, 0.529, 0.5172], ["O", 0.14, 0.5356, 0.3583], ["B", 0.4242, 0.6749, 0.6659], ["B", 0.4837, 0.0665, 0.7284], ["O", 0.1125, 0.8608, 0.7031], ["B", 0.4624, 0.385, 0.8187], ["O", 0.1692, 0.7645, 0.878], ["B", 0.8697, 0.4665, 0.7245], ["B", 0.9667, 0.965, 0.7665], ["O", 0.5606, 0.0825, 0.3324], ["O", 0.0927, 0.954, 0.4994], ["O", 0.8892, 0.9411, 0.6188], ["B", 0.2017, 0.0814, 0.4867], ["O", 0.8764, 0.2472, 0.4732], ["O", 0.3112, 0.8012, 0.5174], ["Al", 0.0449, 0.9139, 0.3482], ["O", 0.8923, 0.8891, 0.3749], ["Al", 0.5333, 0.1018, 0.4338], ["O", 0.3629, 0.3684, 0.4189], ["O", 0.7348, 0.4376, 0.7245], ["B", 0.9802, 0.957, 0.5196], ["O", 0.6945, 0.6833, 0.3469], ["O", 0.938, 0.3908, 0.4031], ["B", 0.8449, 0.3008, 0.4365], ["B", 0.4605, 0.3355, 0.6549], ["O", 0.3828, 0.0033, 0.3883], ["O", 0.7008, 0.9576, 0.4754], ["O", 0.6666, 0.8119, 0.408], ["O", 0.3245, 0.2805, 0.6403], ["B", 0.5209, 0.939, 0.6607], ["B", 0.63, 0.0327, 0.5838], ["B", 0.6267, 0.545, 0.3383], ["O", 0.3604, 0.4079, 0.8361], ["B", 0.6852, 0.6251, 0.826], ["B", 0.711, 0.8459, 0.7902], ["B", 0.0749, 0.4343, 0.3929], ["O", 0.3526, 0.534, 0.3711], ["O", 0.4636, 0.9528, 0.7027], ["B", 0.2776, 0.1669, 0.3198], ["O", 0.7036, 0.2718, 0.4285], ["B", 0.4317, 0.0651, 0.3426], ["O", 0.1029, 0.4721, 0.6326], ["B", 0.6694, 0.921, 0.4305], ["O", 0.6072, 0.1916, 0.7257], ["O", 0.3589, 0.0674, 0.5838], ["O", 0.4416, 0.3703, 0.2289], ["O", 0.3853, 0.6867, 0.7953], ["O", 0.2506, 0.5263, 0.5649], ["Al", 0.2621, 0.8782, 0.8298], ["B", 0.8257, 0.8401, 0.5848], ["Al", 0.6379, 0.3928, 0.4203], ["O", 0.272, 0.0404, 0.8299], ["O", 0.6837, 0.5124, 0.4665], ["O", 0.2261, 0.869, 0.6303], ["O", 0.6883, 0.7367, 0.5928], ["B", 0.4796, 0.8228, 0.8108], ["O", 0.9222, 0.4196, 0.689], ["O", 0.9564, 0.5569, 0.7591], ["O", 0.6332, 0.4463, 0.364], ["B", 0.0984, 0.6267, 0.7621], ["H", 0.5932, 0.6436, 0.2692], ["H", 0.3572, 0.2892, 0.2179], ["H", 0.7335, 0.7605, 0.2462], ["H", 0.0681, 0.8768, 0.2101], ["H", 0.2104, 0.4625, 0.8863], ["H", 0.4551, 0.6753, 0.8992], ["H", 0.6131, 0.7763, 0.9061], ["H", 0.794, 0.6168, 0.8792]]}, "structure_after_r2scan": {"lattice_angstrom": [[11.0, 0.0, 0.0], [-5.5, 9.526, 0.0], [0.0, 0.0, 28.07]], "sites_fractional": [["Mo", 0.1144, 0.6714, 0.0678], ["S", 0.7807, 0.3381, 0.0123], ["S", 0.7805, 0.338, 0.1236], ["Mo", 0.2809, 0.0045, 0.0676], ["S", 0.9477, 0.6715, 0.0121], ["S", 0.9481, 0.6718, 0.1235], ["Mo", 0.1139, 0.1713, 0.0674], ["S", 0.7807, 0.8381, 0.0125], ["S", 0.7814, 0.8382, 0.1237], ["Mo", 0.2808, 0.5047, 0.0678], ["S", 0.9467, 0.1714, 0.0121], ["S", 0.9475, 0.1718, 0.1232], ["Mo", 0.4475, 0.8379, 0.0677], ["S", 0.1133, 0.5039, 0.0125], ["S", 0.1142, 0.5049, 0.1236], ["Mo", 0.4473, 0.338, 0.0679], ["S", 0.1142, 0.0045, 0.0118], ["S", 0.1151, 0.0056, 0.1228], ["Mo", 0.6143, 0.6713, 0.0682], ["S", 0.281, 0.3386, 0.012], ["S", 0.2799, 0.3373, 0.1233], ["Mo", 0.7804, 0.0048, 0.068], ["S", 0.4488, 0.6712, 0.0126], ["S", 0.4472, 0.6715, 0.1237], ["Mo", 0.6139, 0.1714, 0.0679], ["S", 0.2808, 0.8377, 0.0119], ["S", 0.2812, 0.8381, 0.1234], ["Mo", 0.7811, 0.5049, 0.0679], ["S", 0.4477, 0.1717, 0.0122], ["S", 0.4468, 0.1708, 0.1235], ["Mo", 0.9481, 0.8383, 0.0678], ["S", 0.6143, 0.5049, 0.0124], ["S", 0.6144, 0.5043, 0.1236], ["Mo", 0.9471, 0.3381, 0.068], ["S", 0.6142, 0.0048, 0.0122], ["S", 0.6132, 0.0045, 0.1234], ["O", 0.4351, 0.2502, 0.7955], ["B", 0.5913, 0.3976, 0.5757], ["B", 0.2549, 0.8775, 0.4001], ["B", 0.6256, 0.3179, 0.7157], ["Al", 0.618, 0.8875, 0.2603], ["B", 0.3689, 0.1079, 0.7939], ["O", 0.6024, 0.4595, 0.83], ["B", 0.4503, 0.3847, 0.2743], ["O", 0.434, 0.8508, 0.8282], ["B", 0.406, 0.1666, 0.5496], ["O", 0.3447, 0.3065, 0.3055], ["O", 0.8921, 0.85, 0.5396], ["B", 0.3555, 0.2472, 0.4259], ["B", 0.0407, 0.0349, 0.6251], ["O", 0.2293, 0.2982, 0.7151], ["B", 0.4508, 0.9249, 0.5155], ["O", 0.1331, 0.8583, 0.3884], ["B", 0.1332, 0.4932, 0.5801], ["O", 0.7482, 0.6486, 0.8825], ["O", 0.5287, 0.9318, 0.5537], ["O", 0.0437, 0.8413, 0.2946], ["O", 0.2034, 0.5577, 0.7485], ["O", 0.6167, 0.0497, 0.6261], ["O", 0.0415, 0.5198, 0.5566], ["Al", 0.8396, 0.1117, 0.5036], ["B", 0.7571, 0.532, 0.5054], ["B", 0.3507, 0.6224, 0.7508], ["O", 0.1624, 0.1021, 0.3407], ["O", 0.123, 0.6417, 0.6647], ["O", 0.8673, 0.9353, 0.779], ["O", 0.4854, 0.0327, 0.4845], ["B", 0.2851, 0.5905, 0.3405], ["O", 0.7243, 0.6947, 0.8029], ["O", 0.6645, 0.9344, 0.3202], ["O", 0.9833, 0.0869, 0.5133], ["O", 0.768, 0.1164, 0.5585], ["O", 0.2814, 0.6267, 0.9213], ["B", 0.3769, 0.5551, 0.5838], ["O", 0.5142, 0.3301, 0.6987], ["O", 0.1527, 0.3767, 0.4069], ["B", 0.6224, 0.6221, 0.5664], ["B", 0.2903, 0.4257, 0.3945], ["B", 0.1436, 0.8472, 0.2655], ["O", 0.7638, 0.0081, 0.2266], ["O", 0.3708, 0.109, 0.3104], ["O", 0.3275, 0.1845, 0.5165], ["B", 0.23, 0.3507, 0.8357], ["O", 0.6752, 0.5287, 0.5502], ["B", 0.2145, 0.2416, 0.6709], ["B", 0.758, 0.7987, 0.3728], ["O", 0.3576, 0.6878, 0.3067], ["O", 0.5697, 0.4204, 0.621], ["O", 0.1808, 0.7575, 0.7715], ["B", 0.2353, 0.9728, 0.6016], ["O", 0.4771, 0.2384, 0.4251], ["O", 0.4528, 0.862, 0.2484], ["O", 0.6395, 0.8555, 0.8027], ["O", 0.2193, 0.7824, 0.2799], ["B", 0.1082, 0.8187, 0.7472], ["B", 0.0152, 0.5734, 0.517], ["O", 0.0991, 0.076, 0.75], ["O", 0.4947, 0.8078, 0.6422], ["O", 0.2867, 0.7979, 0.4298], ["O", 0.4863, 0.5683, 0.5562], ["O", 0.5659, 0.509, 0.289], ["B", 0.1528, 0.7768, 0.662], ["O", 0.6258, 0.7307, 0.2436], ["B", 0.0476, 0.4983, 0.6576], ["O", 0.0288, 0.8499, 0.7747], ["O", 0.4265, 0.6574, 0.7102], ["B", 0.6197, 0.0013, 0.3473], ["O", 0.5221, 0.7083, 0.8707], ["O", 0.3895, 0.567, 0.6323], ["O", 0.3739, 0.0438, 0.7511], ["B", 0.8935, 0.0391, 0.2249], ["O", 0.545, 0.2761, 0.5532], ["O", 0.1606, 0.278, 0.7959], ["O", 0.1364, 0.0106, 0.6027], ["O", 0.1012, 0.6395, 0.4798], ["B", 0.1609, 0.2185, 0.7545], ["O", 0.0165, 0.0657, 0.2231], ["O", 0.1724, 0.9142, 0.2224], ["O", 0.0833, 0.1468, 0.6545], ["O", 0.6261, 0.0037, 0.3981], ["O", 0.159, 0.3911, 0.8647], ["B", 0.34, 0.7795, 0.2759], ["B", 0.2255, 0.6835, 0.8994], ["O", 0.2325, 0.1339, 0.4407], ["B", 0.2369, 0.7461, 0.4743], ["O", 0.8836, 0.5581, 0.5174], ["O", 0.146, 0.5398, 0.3521], ["B", 0.4342, 0.679, 0.6625], ["B", 0.481, 0.065, 0.7215], ["O", 0.1186, 0.8357, 0.6992], ["B", 0.4649, 0.3633, 0.8243], ["O", 0.1749, 0.7441, 0.8737], ["B", 0.8855, 0.4609, 0.7222], ["B", 0.9949, 0.9542, 0.7686], ["O", 0.5634, 0.0791, 0.3279], ["O", 0.1116, 0.9686, 0.5019], ["O", 0.9002, 0.9444, 0.6182], ["B", 0.2204, 0.0933, 0.4866], ["O", 0.8873, 0.2616, 0.4696], ["O", 0.3227, 0.7997, 0.5126], ["Al", 0.0514, 0.9198, 0.3485], ["O", 0.8948, 0.8901, 0.373], ["Al", 0.5396, 0.1021, 0.4287], ["O", 0.3696, 0.3712, 0.4121], ["O", 0.7511, 0.4324, 0.7262], ["B", 0.9948, 0.9725, 0.5175], ["O", 0.6963, 0.6887, 0.3411], ["O", 0.9434, 0.392, 0.3964], ["B", 0.8526, 0.3054, 0.4308], ["B", 0.4699, 0.3437, 0.6557], ["O", 0.3874, 0.9998, 0.3844], ["O", 0.7173, 0.969, 0.4699], ["O", 0.6682, 0.8099, 0.405], ["O", 0.3318, 0.2824, 0.6427], ["B", 0.5259, 0.9411, 0.6538], ["B", 0.6426, 0.036, 0.5781], ["B", 0.6363, 0.5504, 0.3331], ["O", 0.3647, 0.382, 0.8459], ["B", 0.6862, 0.6001, 0.8394], ["B", 0.7426, 0.8248, 0.7955], ["B", 0.0808, 0.4361, 0.3858], ["O", 0.3585, 0.5376, 0.3645], ["O", 0.4576, 0.9557, 0.6927], ["B", 0.2843, 0.1685, 0.319], ["O", 0.7097, 0.2713, 0.423], ["B", 0.4346, 0.0615, 0.3384], ["O", 0.0952, 0.4402, 0.6253], ["B", 0.6775, 0.9241, 0.4261], ["O", 0.6076, 0.1875, 0.7215], ["O", 0.3612, 0.0549, 0.5794], ["O", 0.4446, 0.3559, 0.2271], ["O", 0.4092, 0.6424, 0.794], ["O", 0.2557, 0.5165, 0.5601], ["Al", 0.2821, 0.8547, 0.8275], ["B", 0.8368, 0.8475, 0.5829], ["Al", 0.6448, 0.3931, 0.4154], ["O", 0.2983, 0.0192, 0.8296], ["O", 0.6897, 0.501, 0.465], ["O", 0.2156, 0.8516, 0.6221], ["O", 0.7032, 0.7373, 0.5916], ["B", 0.499, 0.7726, 0.8195], ["O", 0.9286, 0.418, 0.6829], ["O", 0.9798, 0.5446, 0.7561], ["O", 0.6482, 0.4571, 0.3606], ["B", 0.1221, 0.6117, 0.7588], ["H", 0.5994, 0.6404, 0.2619], ["H", 0.3591, 0.2725, 0.2179], ["H", 0.6675, 0.7288, 0.2134], ["H", 0.1143, 0.9576, 0.2193], ["H", 0.2125, 0.4505, 0.8911], ["H", 0.4399, 0.6782, 0.8916], ["H", 0.6014, 0.7809, 0.888], ["H", 0.7203, 0.5756, 0.9059]]}, "definitions": "The barrier for holes is the channel's valence edge less the insulator's, and that for electrons is the insulator's conduction edge less the channel's. By our own rule, the glass's valence edge passes over one filled level for every 20 anions, which in oxides usually puts it 0.2 to 0.7 eV under the highest, and with nitrogen can put it further. Its conduction edge passes over up to as many empty levels that are spread over fewer than ten atoms.", "run_times": ["r²SCAN and HSE06 on the channel in our DFT code, 2 runs (3 to 12 atoms): 8 to 30 s each on 16 vCPUs (AMD EPYC, Intel Xeon).", "melt, quench and vibrations of the glass with PET-MAD, 6 runs (130 atoms): 1,109 to 1,446 s each on 4 vCPUs (Intel Xeon).", "r²SCAN relaxation of the glass in our DFT code, 6 runs (130 atoms): 233 to 2,054 s each on 16 vCPUs (AMD EPYC, Intel Xeon).", "levels of the glass in our DFT code, once with HSE06 and twice with dielectric-dependent PBE0, 6 runs (130 atoms): 219 to 491 s each on 16 vCPUs (AMD EPYC, Intel Xeon).", "melt and quench of the film with PET-MAD, 16 runs (157 atoms): 1,131 to 3,409 s each on 4 vCPUs (AMD EPYC, Intel Xeon).", "relaxation of the sheet on the film with PET-MAD and D3, 16 runs (193 atoms): 556 to 1,298 s each on 4 vCPUs (AMD EPYC).", "r²SCAN+rVV10 relaxation of the stack in our DFT code, 16 runs (193 atoms): 62 to 158 s each on 16 vCPUs (AMD EPYC, Intel Xeon)."]}